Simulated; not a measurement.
{"formula": "Ti3ZnAl", "space_group": "Cmcm", "property": "altermagnetism and spin splitting", "method": {"name": "r²SCAN", "program": "dft", "known_error": "Its classing of a given order agreed with a second analysis for all 137 antiferromagnets in our tests, so it is as sure as the calculated order and structure."}, "notes": ["In the calculated order, spins are parallel out to 2.75 Å, and opposed in all of the Ti1–Ti1 pairs at 2.94 Å and in all of the Ti1–Ti3 pairs at 2.95 Å. An element's sites are numbered as they come in the structure. The real crystal's pattern can be another.", "The remaining notes are on the crystal's structure and ground state.", "r²SCAN can give a metal moments that are too large, or that the real one lacks, and can choose the wrong order."], "structure": {"cell": {"a": 3.889, "b": 21.329, "c": 3.891}, "sites": [["Ti", "4c", 0, 0.0516, 0.25], ["Ti", "4c", 0, 0.2503, 0.25], ["Ti", "4c", 0, 0.4476, 0.25], ["Zn", "4c", 0, 0.8477, 0.25], ["Al", "4c", 0, 0.652, 0.25]], "relaxed_in": "r²SCAN", "starting_structure": "a calculated one from the Alexandria database"}, "values": {"is_altermagnet": false, "largest_spin_moment_within_a_sphere_μB": 0.83}, "ground_state": {"method": "r²SCAN", "program": "dft", "energy_above_hull_meV_per_atom": 23, "magnetic_order": "antiferromagnetic"}, "notes_on_the_results": {"notes": ["It isn't an altermagnet, since a translation takes one spin's atoms to the other's, which makes the two spins' bands the same at every k-point. None of the orders that were searched is one."]}}